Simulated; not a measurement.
{"material": "amorphous B₀.₇Si₀.₃O₁N₀.₄₃ on Si", "family": "amorphous insulators on silicon, germanium and other cubic channels", "design": {"channel": "Si", "host": "B", "guest": "Si", "share": 0.3, "nitrogen": 0.3}, "what": "one cell of amorphous B₀.₇Si₀.₃O₁N₀.₄₃", "formula": "B37N23O53Si16", "method": "Quenched from the melt with the learned potential PET-MAD, which also gave the vibrations, and relaxed with its cell in r²SCAN (our DFT code). The gap with vibrations is from one snapshot, so its difference from the gap at rest is noisy. A gap is at Γ. It passes over one filled level for every 20 anions, and up to as many empty ones that are spread over fewer than ten atoms. The optical permittivity is from r²SCAN in VASP.", "check_against_measurements": {"summary": "This method failed its check, against internal photoemission from one group on 12 channels and photoemission from seven groups on silicon. Between channels, a change in the insulator's conduction edge over the channel's valence edge was 0.68 eV off (root mean square), where 0.5 was allowed and predicting no change gives 0.70. A change of insulator was 0.69 eV off for electrons, against 0.64, and 0.87 for holes, against 0.92. Without silica, both were about twice as far off as predicting no change. Against internal photoemission, the conduction edges of insulators other than silica lay 0.5 eV too low on silicon, on average, and 0.5 eV too high on germanium. Barriers for holes were 0.7 eV too high on average, and Al₂O₃'s and HfO₂'s on silicon 0.9 to 2.3 eV too high. Nine of the alloy channels weren't compared, SiGe among them. The channel's gap, which the barrier for electrons subtracts, is unchecked, as are the density, the permittivity and the bonds.", "properties": {}}, "caveats": ["By our own rule, a cell is partly crystallised if its cations' strongest Bragg peak is over half a perfect crystal's. Glassy ones have 0.15 to 0.4 of it, and some lie between.", "The hybrid's gaps of these glasses can miss those of real films by about 2 eV either way. Silica's is 9.9 eV against a measured 8.9 (Afanas'ev and Stesmans, 2000)."], "quench_ps": 14.4, "partly_crystallised": false, "density_g_cm3": 1.999, "optical_permittivity_zz": 2.5, "gap_ev": {"r2scan": 4.604, "hse06": 5.536, "dielectric_dependent_pbe0": 7.653, "dielectric_dependent_pbe0_with_vibrations": 7.133}, "cations": {"B": {"anions_around": 2.892, "median_bond_angstrom": 1.383}, "Si": {"anions_around": 4.0, "median_bond_angstrom": 1.636}}, "largest_force_left_ev_angstrom": 0.048, "structure_from_learned_potential": {"lattice_angstrom": [[11.915, 0.0, 0.0], [0.0, 11.915, 0.0], [0.0, 0.0, 11.915]], "sites_fractional": [["N", 0.6063, 0.8502, 0.1266], ["B", 0.8959, 0.5369, 0.3932], ["B", 0.3847, 0.9567, 0.445], ["O", 0.1861, 0.8027, 0.1028], ["O", 0.6475, 0.3401, 0.4099], ["B", 0.5131, 0.7921, 0.1787], ["B", 0.0291, 0.5658, 0.2455], ["B", 0.629, 0.4099, 0.7092], ["N", 0.7926, 0.2041, 0.2073], ["O", 0.0907, 0.1817, 0.718], ["O", 0.7415, 0.7404, 0.0123], ["B", 0.9852, 0.2287, 0.0823], ["O", 0.9879, 0.5899, 0.3475], ["O", 0.1981, 0.2478, 0.5455], ["O", 0.7917, 0.4085, 0.2296], ["N", 0.6385, 0.3335, 0.7828], ["N", 0.0775, 0.0725, 0.8858], ["Si", 0.3956, 0.9155, 0.8203], ["B", 0.78, 0.6543, 0.0767], ["N", 0.2535, 0.6435, 0.2163], ["B", 0.2845, 0.627, 0.3352], ["N", 0.5259, 0.3308, 0.1013], ["N", 0.819, 0.986, 0.6818], ["O", 0.0214, 0.6232, 0.7472], ["O", 0.3417, 0.8719, 0.9398], ["B", 0.3898, 0.2929, 0.3849], ["O", 0.4036, 0.8096, 0.1435], ["O", 0.05, 0.6602, 0.9651], ["O", 0.5524, 0.7582, 0.9535], ["Si", 0.1199, 0.2922, 0.6451], ["O", 0.2841, 0.9494, 0.7479], ["O", 0.7347, 0.0342, 0.0995], ["O", 0.2869, 0.9545, 0.3816], ["B", 0.5681, 0.3808, 0.3379], ["O", 0.2333, 0.5701, 0.6335], ["N", 0.2387, 0.1177, 0.0308], ["Si", 0.4947, 0.8183, 0.6107], ["N", 0.9253, 0.781, 0.6495], ["O", 0.7352, 0.3277, 0.0541], ["B", 0.209, 0.5038, 0.7216], ["B", 0.9908, 0.3714, 0.4724], ["O", 0.2965, 0.0597, 0.2147], ["Si", 0.7237, 0.5225, 0.2615], ["B", 0.6248, 0.3268, 0.0635], ["O", 0.6201, 0.4889, 0.6342], ["O", 0.0088, 0.2684, 0.9749], ["N", 0.6806, 0.1295, 0.747], ["B", 0.7744, 0.3127, 0.1678], ["B", 0.6958, 0.2355, 0.408], ["B", 0.0387, 0.3519, 0.2573], ["O", 0.2806, 0.3119, 0.3582], ["B", 0.3229, 0.6012, 0.8955], ["Si", 0.6482, 0.6236, 0.6458], ["B", 0.0819, 0.0752, 0.7616], ["O", 0.0447, 0.6436, 0.5541], ["B", 0.4459, 0.2966, 0.1807], ["O", 0.193, 0.7901, 0.6084], ["O", 0.3849, 0.5779, 0.3588], ["B", 0.8182, 0.7494, 0.6082], ["O", 0.8091, 0.2251, 0.4117], ["O", 0.0108, 0.3444, 0.5838], ["N", 0.9597, 0.9548, 0.4922], ["N", 0.8947, 0.0607, 0.3095], ["Si", 0.311, 0.8018, 0.0478], ["O", 0.7435, 0.8293, 0.5729], ["B", 0.9921, 0.648, 0.0625], ["O", 0.1759, 0.1202, 0.3632], ["B", 0.1649, 0.0939, 0.9591], ["B", 0.5321, 0.0851, 0.9296], ["N", 0.4141, 0.8729, 0.5202], ["B", 0.815, 0.1124, 0.1259], ["B", 0.4535, 0.1495, 0.516], ["O", 0.7933, 0.5787, 0.3632], ["O", 0.1776, 0.3954, 0.7226], ["Si", 0.5174, 0.699, 0.8341], ["O", 0.5594, 0.7011, 0.5782], ["N", 0.068, 0.9691, 0.7003], ["O", 0.4252, 0.5561, 0.1431], ["O", 0.6344, 0.6557, 0.7772], ["N", 0.9161, 0.127, 0.0624], ["O", 0.8705, 0.1326, 0.8226], ["N", 0.589, 0.4943, 0.2988], ["O", 0.3016, 0.6525, 0.0129], ["N", 0.0565, 0.3268, 0.3787], ["O", 0.1563, 0.7856, 0.8206], ["Si", 0.9486, 0.9278, 0.625], ["B", 0.7281, 0.9254, 0.6322], ["N", 0.4885, 0.0263, 0.8301], ["Si", 0.1789, 0.6677, 0.5502], ["B", 0.2962, 0.1414, 0.1315], ["Si", 0.9567, 0.145, 0.9263], ["O", 0.6114, 0.9445, 0.6443], ["O", 0.8847, 0.6124, 0.0601], ["O", 0.5881, 0.1861, 0.9158], ["Si", 0.4854, 0.5828, 0.2662], ["Si", 0.6087, 0.9939, 0.1318], ["O", 0.7787, 0.6405, 0.6092], ["O", 0.5574, 0.0274, 0.2527], ["O", 0.5231, 0.0418, 0.0349], ["O", 0.7111, 0.6056, 0.1536], ["O", 0.6332, 0.1408, 0.3978], ["O", 0.2164, 0.6591, 0.4213], ["O", 0.5311, 0.7111, 0.2571], ["O", 0.0223, 0.2659, 0.1839], ["Si", 0.1754, 0.8746, 0.7148], ["B", 0.7922, 0.0837, 0.7506], ["B", 0.2543, 0.046, 0.3193], ["O", 0.4231, 0.2571, 0.4905], ["N", 0.4701, 0.3193, 0.2999], ["Si", 0.1032, 0.6649, 0.8453], ["N", 0.4199, 0.5999, 0.8434], ["B", 0.639, 0.2227, 0.818], ["O", 0.4817, 0.1293, 0.6261], ["B", 0.6357, 0.784, 0.0278], ["B", 0.1594, 0.7087, 0.1669], ["B", 0.5468, 0.077, 0.3562], ["B", 0.9283, 0.0062, 0.4011], ["N", 0.0515, 0.6594, 0.1672], ["N", 0.4534, 0.0626, 0.43], ["O", 0.3517, 0.24, 0.1478], ["O", 0.0448, 0.4578, 0.2103], ["O", 0.9049, 0.4466, 0.4595], ["B", 0.3272, 0.6074, 0.1281], ["N", 0.463, 0.8078, 0.7517], ["Si", 0.1739, 0.2461, 0.411], ["O", 0.2122, 0.5664, 0.8398], ["B", 0.9955, 0.6826, 0.6498], ["B", 0.8382, 0.1617, 0.315], ["Si", 0.5621, 0.0599, 0.7085]]}, "structure_after_r2scan": {"lattice_angstrom": [[12.353, -0.225, -0.344], [-0.225, 11.626, -0.129], [-0.344, -0.129, 11.698]], "sites_fractional": [["N", 0.6054, 0.8499, 0.1259], ["B", 0.8956, 0.5475, 0.3906], ["B", 0.3897, 0.9465, 0.442], ["O", 0.1977, 0.8123, 0.1015], ["O", 0.6514, 0.3443, 0.4067], ["B", 0.5145, 0.7993, 0.1819], ["B", 0.0262, 0.5837, 0.2446], ["B", 0.6418, 0.3933, 0.7032], ["N", 0.7939, 0.2136, 0.2002], ["O", 0.0905, 0.1812, 0.7187], ["O", 0.7326, 0.7439, 0.0106], ["B", 0.9827, 0.2394, 0.0779], ["O", 0.9624, 0.6149, 0.3274], ["O", 0.2028, 0.2527, 0.552], ["O", 0.7809, 0.4208, 0.2327], ["N", 0.669, 0.3268, 0.7836], ["N", 0.0678, 0.0678, 0.8862], ["Si", 0.397, 0.9067, 0.8135], ["B", 0.7803, 0.6696, 0.085], ["N", 0.2575, 0.6497, 0.2186], ["B", 0.287, 0.6272, 0.3394], ["N", 0.5249, 0.3302, 0.103], ["N", 0.8196, 0.9792, 0.6699], ["O", 0.0179, 0.6169, 0.7396], ["O", 0.3489, 0.8672, 0.9352], ["B", 0.3935, 0.2892, 0.3848], ["O", 0.4084, 0.8246, 0.1507], ["O", 0.0341, 0.675, 0.9596], ["O", 0.5432, 0.7401, 0.958], ["Si", 0.124, 0.2929, 0.6481], ["O", 0.2865, 0.949, 0.7447], ["O", 0.7344, 0.0357, 0.0914], ["O", 0.2847, 0.9589, 0.3954], ["B", 0.5686, 0.3846, 0.3391], ["O", 0.2234, 0.5714, 0.6394], ["N", 0.2319, 0.0949, 0.0407], ["Si", 0.4924, 0.8002, 0.6056], ["N", 0.9195, 0.7707, 0.6394], ["O", 0.7227, 0.3367, 0.0507], ["B", 0.204, 0.508, 0.7312], ["B", 0.0064, 0.3799, 0.4695], ["O", 0.3048, 0.0701, 0.2322], ["Si", 0.7185, 0.5345, 0.2726], ["B", 0.6167, 0.3284, 0.0605], ["O", 0.6149, 0.4681, 0.6257], ["O", 0.0147, 0.2748, 0.9715], ["N", 0.6899, 0.1141, 0.7544], ["B", 0.7677, 0.324, 0.1652], ["B", 0.6991, 0.2395, 0.4104], ["B", 0.0464, 0.3628, 0.2602], ["O", 0.2867, 0.31, 0.3612], ["B", 0.3106, 0.6024, 0.9013], ["Si", 0.6374, 0.6064, 0.6519], ["B", 0.077, 0.0732, 0.7603], ["O", 0.0436, 0.6441, 0.5455], ["B", 0.4454, 0.2978, 0.1778], ["O", 0.1923, 0.7943, 0.6007], ["O", 0.3868, 0.5847, 0.3665], ["B", 0.8099, 0.7353, 0.6117], ["O", 0.8086, 0.2344, 0.4091], ["O", 0.0213, 0.3495, 0.5826], ["N", 0.954, 0.942, 0.4786], ["N", 0.8917, 0.0711, 0.3075], ["Si", 0.3167, 0.8106, 0.0501], ["O", 0.7385, 0.8123, 0.5652], ["B", 0.99, 0.6682, 0.0642], ["O", 0.1726, 0.1185, 0.3641], ["B", 0.1553, 0.0805, 0.9651], ["B", 0.5376, 0.0832, 0.9272], ["N", 0.4167, 0.8536, 0.5083], ["B", 0.8128, 0.1208, 0.116], ["B", 0.4655, 0.1399, 0.5144], ["O", 0.7893, 0.5792, 0.3868], ["O", 0.1814, 0.3947, 0.735], ["Si", 0.5013, 0.6807, 0.8344], ["O", 0.5554, 0.6832, 0.576], ["N", 0.066, 0.9662, 0.6926], ["O", 0.4164, 0.5539, 0.1497], ["O", 0.6101, 0.6295, 0.7832], ["N", 0.9076, 0.1388, 0.0518], ["O", 0.8812, 0.1395, 0.8042], ["N", 0.5868, 0.5029, 0.3037], ["O", 0.3023, 0.6574, 0.0172], ["N", 0.0712, 0.3343, 0.3806], ["O", 0.1514, 0.7898, 0.8166], ["Si", 0.9437, 0.9205, 0.6139], ["B", 0.7272, 0.9117, 0.6244], ["N", 0.4965, 0.0146, 0.8269], ["Si", 0.1744, 0.6653, 0.5483], ["B", 0.2959, 0.1382, 0.1369], ["Si", 0.9583, 0.149, 0.9194], ["O", 0.6148, 0.927, 0.6433], ["O", 0.8839, 0.6385, 0.0718], ["O", 0.5937, 0.1861, 0.9109], ["Si", 0.4823, 0.5877, 0.2747], ["Si", 0.6144, 0.9963, 0.1302], ["O", 0.7657, 0.629, 0.6351], ["O", 0.5726, 0.0288, 0.2538], ["O", 0.5266, 0.0475, 0.0358], ["O", 0.7192, 0.6237, 0.1678], ["O", 0.6375, 0.1411, 0.4157], ["O", 0.2149, 0.6463, 0.4219], ["O", 0.5302, 0.7183, 0.2624], ["O", 0.0231, 0.276, 0.1826], ["Si", 0.1733, 0.8777, 0.7095], ["B", 0.7982, 0.0785, 0.7419], ["B", 0.2539, 0.0489, 0.3292], ["O", 0.4281, 0.246, 0.4893], ["N", 0.4685, 0.3218, 0.301], ["Si", 0.0935, 0.6696, 0.845], ["N", 0.3974, 0.5878, 0.8436], ["B", 0.6557, 0.2148, 0.8199], ["O", 0.4969, 0.1222, 0.6268], ["B", 0.6294, 0.7779, 0.0286], ["B", 0.1685, 0.7173, 0.1661], ["B", 0.5572, 0.0703, 0.3617], ["B", 0.9233, 0.0074, 0.3946], ["N", 0.061, 0.6738, 0.1657], ["N", 0.4667, 0.0481, 0.4277], ["O", 0.3514, 0.2413, 0.1354], ["O", 0.0501, 0.4727, 0.2207], ["O", 0.9259, 0.4549, 0.4487], ["B", 0.3254, 0.6104, 0.133], ["N", 0.457, 0.7934, 0.7464], ["Si", 0.1804, 0.249, 0.4135], ["O", 0.1985, 0.5725, 0.8476], ["B", 0.9918, 0.6762, 0.6405], ["B", 0.8369, 0.1717, 0.3114], ["Si", 0.5712, 0.0452, 0.709]]}, "run_times": ["r²SCAN and HSE06 on the channel's crystal in our DFT code (8 atoms): 26 s on 16 vCPUs (Intel Xeon).", "melt, quench and vibrations of the glass with PET-MAD, 6 runs (129 atoms): 1,791 to 3,150 s each on 4 vCPUs (AMD EPYC, Intel Xeon).", "r²SCAN relaxation of the glass in our DFT code, 6 runs (129 atoms): 196 to 467 s each on 16 vCPUs (AMD EPYC, Intel Xeon).", "levels of the glass in our DFT code, once with HSE06 and twice with dielectric-dependent PBE0, 6 runs (129 atoms): 219 to 425 s each on 16 vCPUs (AMD EPYC, Intel Xeon).", "melt and quench of the insulator on the channel with PET-MAD, 10 runs (248 atoms): 648 to 3,205 s each on 16 vCPUs (AMD EPYC, Intel Xeon).", "r²SCAN relaxation of the stack in our DFT code, 10 runs (248 atoms): 106 to 314 s each on 16 vCPUs (AMD EPYC, Intel Xeon)."]}